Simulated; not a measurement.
{"material": "amorphous SiO₂/largely crystalline HfO₂ with an oxide layer of 50% P and 50% U", "family": "dipole layers between amorphous silica and largely crystalline hafnia", "design": {"dopant": "U", "codopant": "P", "share": 50}, "added_cations_1e14_per_cm2": {"P": 3.63, "U": 3.63}, "method": "Learned potentials made this structure. NEP89 quenched the two films, and PET-MAD relaxed them, and then, with every mass set to 25 u, melted the middle of the stack at 5000 K, held it at 3200 K for 4.5 ps, cooled it to 1400 K in 9 ps and then to 100 K, and relaxed it. r²SCAN at 500 eV (PAW, Γ point, dipole correction) then relaxed it for up to 12 steps, towards 0.12 eV/Å. Atoms tagged 0 stayed where the potentials put them, and those tagged 2 moved as one body. The undoped stacks' and crystalline oxides' values were calculated beforehand in the DFT code, with the same PAW files. A threshold shift is the vacuum step of a blank, which is the same stack with a layer of HfO₂, less this stack's. In trials with P alone, no chain of bonds joined the silica to the hafnia in 3 of 16 cells. The shift of such a cell is that of two separate faces with the oxide between them, and not of a bonded gate stack.", "check_against_measurements": "This method missed its check: for six elements, differences between mean shifts were 0.32 V off, where 0.25 was allowed and predicting no change gives 0.44. That supports a large change's direction, and not its size. The other quantities are unchecked. No measured shift was compared for P. No measured shift was compared for U.", "limits": "There is no silicon channel, gate metal or fixed charge, and the layer was put at the interface by hand. The potentials have no explicit long-range electrostatics. PET-MAD's energies favour large dipoles more than r²SCAN's do, so it probably exaggerates differences between layers. The slab's free faces can set its gap. The melt's height is fixed by an assumed volume for each oxide, which the added thickness mostly repeats.", "note": "This is one small glass. Its step scatters from glass to glass by 0.6 to 1.2 V, depending on the layer, so only the mean of many is a prediction. A state's shares are as the DFT code divides it among the atoms, and another division would give other shares.", "zero_of_the_shifts": "The blank only adds HfO₂ to HfO₂, which should shift nothing, yet its vacuum step lies 0.26 ± 0.05 V from that of the stack with no layer, for an unknown cause. So the zero of these shifts is unsure by about that much, and those from the blank were mostly more negative than the measured ones.", "threshold_shift_of_all_cells_V": {"mean": -0.467, "standard_error": 0.073, "cells": 119, "mean_from_the_stack_with_no_layer": -0.19}, "r2SCAN": {"vacuum_step_hafnia_less_silica_eV": -0.782, "slab_gap_eV": 1.036, "highest_filled_state_shares": {"Si": 0.0, "O": 0.94, "Hf": 0.05, "P": 0.0, "U": 0.01}, "lowest_empty_state_shares": {"Si": 0.0, "O": 0.1, "Hf": 0.0, "P": 0.0, "U": 0.9}, "threshold_shift_V": -0.746, "largest_force_left_eV_per_angstrom": 1.137, "dopants": {"P": {"effective_coordination_number": 3.97, "oxygen_bond_angstrom": 1.541, "share_of_its_oxygens_on_Si": 0.12, "share_of_its_oxygens_on_Hf": 0.31}, "U": {"effective_coordination_number": 3.98, "oxygen_bond_angstrom": 1.969, "share_of_its_oxygens_on_Si": 0.16, "share_of_its_oxygens_on_Hf": 0.32}}, "Si_O_Si_bridges": 45, "oxygens_on_one_Si": 6, "O_O_bonds": 0}, "structure_from_the_learned_potentials": {"cell_angstrom": [10.5, 10.5, 31.0], "elements": "Si O O O O O O O O O Si O Si O O Si Si Si O O O O Si O O O O O Si O O Si O O O Si Si O O O O O O O O Si O Si O O Si Si Si O Si Si Si Si O O Si O O Si O O O Si O O Si O O O Hf Hf Hf O O Hf Hf O O O O Hf O O O Hf O O Hf O O O Hf O O Hf Hf Hf O Hf O O O O Hf O Hf O O O Hf Hf O O O O Hf O Hf O Hf O O O O Hf O O O O O O O Hf O O O O Hf Hf O O O O P U O O O O O O O P P O O O U P O U O O U O O O O O", "tags": "101111111000101100001001001001001111110001001000101111111000110011000111211211111111222211121212121221211221222221112122212122121222112111211222111111111111111111111111111111", "positions_angstrom": [[6.949, 4.295, 11.882], [1.604, 3.578, 8.905], [9.116, 1.682, 9.673], [2.614, 3.191, 11.174], [8.062, 5.44, 12.088], [8.052, 9.929, 10.378], [6.865, 10.22, 12.979], [5.842, 4.77, 10.748], [5.532, 9.457, 10.84], [5.848, 6.997, 9.268], [1.526, 3.075, 7.372], [8.261, 9.441, 5.641], [9.225, 2.332, 11.133], [1.726, 1.472, 7.307], [9.894, 7.233, 12.306], [0.591, 7.923, 13.148], [8.939, 3.014, 6.287], [4.393, 4.19, 7.314], [9.164, 0.213, 7.764], [5.529, 4.785, 6.256], [4.186, 1.185, 10.765], [5.599, 0.946, 6.47], [9.341, 0.075, 6.146], [0.366, 9.517, 13.128], [7.541, 5.536, 7.825], [2.897, 3.779, 6.709], [9.442, 5.221, 18.236], [0.413, 10.182, 5.885], [8.28, 0.438, 9.085], [1.974, 7.462, 12.442], [4.138, 5.215, 8.547], [7.196, 8.347, 6.273], [10.402, 3.409, 11.011], [7.39, 7.954, 11.959], [0.46, 10.018, 10.533], [0.5, 0.189, 12.033], [1.55, 9.161, 9.7], [6.318, 4.015, 13.324], [1.435, 9.415, 8.125], [3.192, 10.084, 6.236], [8.231, 4.339, 5.584], [9.736, 1.196, 12.182], [5.116, 2.912, 8.01], [6.744, 0.899, 8.799], [8.512, 6.818, 9.929], [7.1, 5.345, 6.266], [7.702, 2.66, 7.311], [7.386, 6.855, 8.769], [2.976, 9.464, 10.379], [7.171, 6.848, 5.586], [1.345, 3.856, 10.473], [4.901, 5.804, 9.875], [3.182, 1.868, 11.866], [7.774, 2.959, 11.464], [4.353, 10.225, 10.079], [8.517, 6.873, 11.561], [6.979, 9.438, 11.52], [1.708, 10.411, 6.868], [7.702, 8.119, 7.803], [9.097, 1.572, 5.495], [6.539, 4.111, 14.937], [5.563, 5.441, 15.284], [4.488, 10.1, 8.465], [6.295, 1.896, 7.608], [1.415, 7.574, 9.861], [1.92, 0.917, 12.232], [5.653, 8.899, 6.291], [4.717, 10.113, 6.856], [10.487, 3.394, 6.798], [1.371, 5.372, 10.933], [2.187, 6.73, 11.01], [3.771, 6.478, 10.8], [4.632, 5.955, 25.504], [1.161, 2.566, 21.766], [0.134, 2.412, 19.993], [6.071, 9.458, 23.978], [7.532, 0.582, 21.351], [3.853, 0.76, 19.627], [1.066, 5.842, 21.843], [7.55, 4.34, 21.39], [2.395, 7.873, 21.286], [0.428, 2.472, 17.716], [4.467, 6.1, 17.894], [7.02, 9.339, 17.959], [2.19, 5.957, 25.453], [0.82, 2.458, 23.972], [9.883, 9.457, 25.504], [4.956, 0.708, 23.686], [4.062, 0.931, 16.978], [10.294, 9.568, 20.174], [9.324, 1.241, 20.958], [10.205, 7.708, 23.69], [4.955, 5.692, 19.753], [4.957, 7.706, 23.691], [6.217, 5.98, 21.775], [10.206, 4.208, 23.688], [2.678, 0.557, 21.408], [2.19, 2.458, 25.446], [6.336, 4.185, 19.803], [8.737, 4.206, 25.081], [6.074, 2.457, 23.983], [10.302, 5.792, 20.205], [9.883, 5.957, 25.504], [7.418, 7.761, 21.381], [3.559, 9.386, 21.86], [4.956, 4.206, 23.69], [2.232, 0.705, 23.491], [8.721, 6.134, 21.407], [0.822, 5.958, 23.978], [2.19, 9.461, 25.451], [3.484, 4.205, 25.079], [7.441, 2.46, 25.46], [7.484, 4.203, 23.497], [8.21, 2.63, 17.498], [2.495, 4.193, 21.34], [3.079, 9.857, 18.055], [7.484, 0.713, 23.497], [3.513, 6.109, 21.092], [7.483, 7.707, 23.496], [4.631, 9.456, 25.502], [3.484, 0.706, 25.076], [6.497, 2.438, 21.795], [6.071, 5.956, 23.98], [9.23, 3.844, 20.502], [3.485, 7.706, 25.08], [7.441, 9.461, 25.451], [6.336, 9.45, 21.852], [2.234, 4.209, 23.492], [3.846, 3.955, 19.736], [8.736, 7.707, 25.08], [9.885, 2.456, 25.501], [10.205, 0.707, 23.686], [3.746, 2.368, 21.688], [9.748, 0.809, 16.243], [4.632, 2.455, 25.505], [1.16, 4.27, 19.802], [1.181, 0.624, 19.986], [5.038, 2.34, 20.126], [7.441, 5.958, 25.453], [6.698, 1.14, 19.531], [1.014, 9.474, 21.857], [2.234, 7.707, 23.496], [0.821, 9.457, 23.976], [8.737, 0.707, 25.081], [5.981, 8.444, 14.604], [1.294, 0.146, 17.578], [0.556, 7.676, 20.033], [4.824, 0.148, 14.408], [1.617, 7.185, 15.933], [3.886, 1.98, 15.314], [8.766, 9.297, 21.406], [8.548, 7.817, 19.275], [7.106, 0.062, 15.461], [2.981, 6.797, 15.315], [0.637, 7.507, 14.717], [7.98, 4.566, 15.49], [10.473, 3.747, 15.092], [0.651, 1.232, 16.721], [6.185, 9.954, 14.398], [3.876, 2.346, 13.228], [1.579, 1.522, 15.558], [5.967, 2.765, 15.597], [9.831, 4.403, 16.597], [7.256, 7.906, 18.451], [0.918, 6.003, 16.605], [7.836, 0.801, 17.474], [2.934, 8.584, 19.496], [6.205, 7.531, 19.59], [4.997, 7.079, 16.168], [3.316, 3.632, 15.828], [7.068, 6.966, 17.285], [4.489, 8.71, 16.994], [9.204, 0.064, 18.691], [1.812, 8.361, 16.844]]}, "structure_after_r2SCAN": {"cell_angstrom": [10.5, 10.5, 31.0], "elements": "Si O O O O O O O O O Si O Si O O Si Si Si O O O O Si O O O O O Si O O Si O O O Si Si O O O O O O O O Si O Si O O Si Si Si O Si Si Si Si O O Si O O Si O O O Si O O Si O O O Hf Hf Hf O O Hf Hf O O O O Hf O O O Hf O O Hf O O O Hf O O Hf Hf Hf O Hf O O O O Hf O Hf O O O Hf Hf O O O O Hf O Hf O Hf O O O O Hf O O O O O O O Hf O O O O Hf Hf O O O O P U O O O O O O O P P O O O U P O U O O U O O O O O", "tags": "101111111000101100001001001001001111110001001000101111111000110011000111211211111111222211121212121221211221222221112122212122121222112111211222111111111111111111111111111111", "positions_angstrom": [[6.833, 4.181, 11.836], [1.604, 3.578, 8.905], [9.145, 1.666, 9.651], [2.274, 2.81, 11.184], [7.833, 5.403, 12.147], [8.087, 9.889, 10.324], [6.85, 10.272, 12.828], [5.752, 4.696, 10.703], [5.555, 9.355, 10.756], [5.848, 6.997, 9.268], [1.526, 3.075, 7.372], [8.261, 9.441, 5.641], [9.221, 2.372, 11.078], [1.726, 1.472, 7.307], [9.882, 6.963, 12.244], [0.483, 7.83, 13.047], [8.939, 3.014, 6.287], [4.393, 4.19, 7.314], [9.164, 0.213, 7.764], [5.529, 4.785, 6.256], [4.148, 1.054, 10.874], [5.599, 0.946, 6.47], [9.341, 0.075, 6.146], [0.056, 9.384, 13.031], [7.541, 5.536, 7.825], [2.897, 3.779, 6.709], [9.28, 5.392, 17.525], [0.413, 10.182, 5.885], [8.28, 0.438, 9.085], [1.919, 7.52, 12.371], [4.138, 5.215, 8.547], [7.196, 8.347, 6.273], [10.24, 3.598, 10.901], [7.457, 7.964, 11.954], [0.463, 9.957, 10.512], [0.438, 0.088, 12.026], [1.537, 9.08, 9.678], [6.174, 3.704, 13.21], [1.435, 9.415, 8.125], [3.192, 10.084, 6.236], [8.231, 4.339, 5.584], [9.831, 1.271, 12.121], [5.116, 2.912, 8.01], [6.744, 0.899, 8.799], [8.482, 6.726, 9.942], [7.1, 5.345, 6.266], [7.702, 2.66, 7.311], [7.386, 6.855, 8.769], [2.978, 9.344, 10.34], [7.171, 6.848, 5.586], [1.275, 3.806, 10.465], [4.891, 5.812, 9.863], [3.053, 1.652, 11.939], [7.736, 2.918, 11.374], [4.338, 10.145, 10.08], [8.439, 6.759, 11.566], [6.999, 9.4, 11.429], [1.708, 10.411, 6.868], [7.702, 8.119, 7.803], [9.097, 1.572, 5.495], [6.515, 3.871, 14.798], [5.622, 5.239, 15.114], [4.488, 10.1, 8.465], [6.295, 1.896, 7.608], [1.391, 7.48, 9.815], [1.936, 0.565, 12.4], [5.653, 8.899, 6.291], [4.717, 10.113, 6.856], [10.487, 3.394, 6.798], [1.59, 5.259, 11.012], [2.212, 6.712, 10.991], [3.807, 6.548, 10.796], [4.037, 6.061, 25.075], [0.515, 2.793, 21.426], [-0.622, 2.565, 19.757], [5.476, 9.564, 23.548], [7.016, 0.786, 20.873], [3.303, 0.758, 19.291], [0.506, 5.994, 21.376], [7.114, 4.412, 20.922], [1.984, 7.879, 20.951], [0.272, 2.258, 17.609], [4.452, 6.078, 17.459], [6.94, 9.554, 17.792], [1.595, 6.063, 25.024], [0.225, 2.563, 23.543], [9.288, 9.563, 25.075], [4.361, 0.814, 23.257], [4.121, 0.57, 16.864], [9.98, 9.53, 19.632], [8.361, 2.223, 21.076], [9.61, 7.813, 23.26], [4.448, 5.938, 19.498], [4.362, 7.812, 23.262], [5.768, 6.133, 21.306], [9.611, 4.314, 23.259], [2.125, 0.747, 21.044], [1.595, 2.564, 25.016], [5.781, 4.325, 19.457], [8.141, 4.312, 24.652], [5.478, 2.563, 23.553], [9.84, 6.0, 19.664], [9.288, 6.063, 25.075], [6.987, 7.942, 21.056], [2.967, 9.526, 21.363], [4.361, 4.312, 23.261], [1.637, 0.811, 23.061], [8.299, 6.354, 20.92], [0.226, 6.064, 23.549], [1.595, 9.567, 25.022], [2.889, 4.311, 24.649], [6.846, 2.566, 25.031], [6.889, 4.309, 23.068], [8.133, 2.768, 17.285], [1.899, 4.337, 20.923], [2.982, 9.536, 17.885], [6.889, 0.818, 23.068], [3.055, 6.11, 20.972], [6.888, 7.813, 23.067], [4.036, 9.562, 25.072], [2.889, 0.811, 24.647], [5.751, 2.506, 21.347], [5.475, 6.062, 23.551], [8.639, 4.242, 19.688], [2.89, 7.811, 24.65], [6.846, 9.566, 25.022], [5.839, 9.597, 21.426], [1.639, 4.315, 23.062], [3.319, 4.216, 19.325], [8.14, 7.812, 24.651], [9.289, 2.562, 25.072], [9.61, 0.812, 23.257], [3.105, 2.553, 21.208], [9.511, 0.558, 16.321], [4.036, 2.56, 25.075], [0.585, 4.354, 19.363], [0.444, 0.81, 19.957], [4.439, 2.55, 19.695], [6.846, 6.064, 25.024], [6.13, 1.384, 19.021], [0.402, 9.343, 21.408], [1.638, 7.813, 23.066], [0.226, 9.563, 23.547], [8.141, 0.812, 24.651], [5.937, 8.383, 14.276], [0.889, -0.249, 17.813], [0.518, 7.757, 19.441], [4.726, 0.047, 14.175], [1.649, 7.038, 15.692], [3.776, 1.699, 15.288], [8.262, 9.51, 20.725], [8.717, 7.99, 18.506], [6.979, -0.02, 15.288], [2.969, 6.761, 14.952], [0.544, 7.386, 14.603], [8.04, 4.249, 15.128], [10.619, 3.384, 14.905], [0.432, 0.902, 16.839], [6.116, 9.899, 14.18], [3.663, 2.299, 13.28], [1.534, 0.971, 15.789], [5.959, 2.559, 15.593], [9.902, 4.238, 16.257], [7.285, 8.058, 18.004], [1.073, 5.781, 16.304], [7.467, 1.031, 17.238], [3.299, 8.092, 19.179], [6.298, 7.549, 19.107], [5.003, 6.979, 15.82], [3.232, 3.238, 16.032], [7.039, 7.254, 16.742], [4.452, 8.59, 16.67], [8.736, 0.751, 18.854], [1.82, 8.208, 16.635]]}, "run_times": ["melt and quench of 2 cells with the learned potential PET-MAD, 64 runs (174 atoms): 2,369 to 5,615 s each on 4 vCPUs (AMD EPYC, Intel Xeon).", "r²SCAN relaxation, 128 runs (174 atoms): 483 to 8,116 s each on 16 vCPUs (AMD EPYC, Intel Xeon).", "HSE06 single point, 4 runs (174 atoms): 619 to 844 s each on 16 vCPUs (AMD EPYC)."]}